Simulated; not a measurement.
{"formula": "Sc2MnPd", "space_group": "P4/mmm", "property": "magnetic moments under pressure", "method": {"name": "r²SCAN, from cells of slightly less and more volume with the shape and atoms relaxed, at 0 K", "program": "dft", "known_error": "In our tests of r²SCAN on three strongly magnetic metals, the net moment's fall with pressure was within 12% of the measured one in two of them, but three times too small in YFe₂, and in 29 crystals whose d ln m/d ln V was 1 or more, another meta-GGA found no magnetic order in half, and typically differed by a factor of two in the rest."}, "notes": ["The remaining notes are on the crystal's structure and ground state.", "r²SCAN can give a metal moments that are too large, or that the real one lacks, and can choose the wrong order."], "values": {"log_moment_slope_with_log_volume": 0.55, "hydrostatic_bulk_modulus_GPa": 83.6}, "structure": {"cell": {"a": 3.371, "c": 6.494}, "sites": [["Sc", "2g", 0, 0, 0.2539], ["Mn", "1c", 0.5, 0.5, 0], ["Pd", "1d", 0.5, 0.5, 0.5]], "relaxed_in": "r²SCAN", "starting_structure": "a calculated one from the Alexandria database"}, "ground_state": {"method": "r²SCAN", "program": "dft", "energy_above_hull_meV_per_atom": 50, "magnetic_order": "ferromagnetic"}, "notes_on_the_results": {"notes": ["With 2% less and more volume (steps of 0.02 in ln V), and the shape and atoms relaxed, in the same magnetic order, the pressure changes by +1.72 and −1.63 GPa, which is a bulk modulus of 83.6 GPa. Each 1% of volume changes a by 0.34% and c by 0.33%.", "The integral of the spin density's size, which is 1.19 μB per atom, changes by −1.14% when squeezed and by +1.06% when stretched, so d ln m/d ln V is 0.55. The net moment changes by −0.084 and +0.071 μB per formula unit."]}, "run_times": {"this_property": ["r²SCAN relaxation in a fixed cell, 7 runs (4 atoms, 2,744 k-points, spin-polarised): from 15 s (1 step) to 33 s (3 steps) on 16 vCPUs (Intel Xeon), summing to 2.5 min."]}}